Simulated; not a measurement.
{"formula": "AgNbO3", "space_group": "Pbcm", "property": "each d shell's own U and V, and the gap and moments with them", "method": {"name": "linear response for U and V in r²SCAN, starting from the crystal as relaxed in r²SCAN", "program": "dft", "settings": {"element": "Nb"}, "run_in": "r²SCAN+U+V", "as_run": ["The DFT code calculated U and V by linear response in r²SCAN, without spin and with no atom moved, and repeated that until they were self-consistent."], "by_quantity": ["band gap: r²SCAN with its own U and V"], "in_general": "U, the repulsion within a d shell, and V, that with the ligands' p shells, come from their occupations' response to shifted levels, self-consistently in r²SCAN, on the ground state's structure and magnetic order. A U belongs to its functional and orbitals, here the 2+ ions'. Gaps missed measured ones by 0.4 eV on average in chlorides, bromides and chalcogenides, and 1 in oxides. MnF₂'s is over 3 eV too narrow. The DFT code calculates the states, their responses and each U and V. Our own scripts take means, gaps and orbitals' shares from its outputs, and the middle of any V that it gives only as a range.", "caveats": ["U and V are calculated, but the orbitals on which they act were chosen here partly for giving gaps nearer to some measured ones, perhaps including this crystal's."]}, "notes": ["The DFT code calculated U and V by linear response in r²SCAN, without spin and with no atom moved, and repeated that until they were self-consistent."], "structure": {"cell": {"a": 5.575, "b": 5.639, "c": 15.579}, "sites": [["Ag", "4c", 0.2414, 0.25, 0], ["Ag", "4d", 0.2377, 0.2201, 0.25], ["Nb", "8e", 0.2565, 0.7182, 0.125], ["O", "4c", 0.8088, 0.25, 0], ["O", "4d", 0.3052, 0.7714, 0.25], ["O", "8e", 0.0415, 0.034, 0.6398], ["O", "8e", 0.461, 0.0413, 0.1102]], "relaxed_in": "r²SCAN", "starting_structure": "a measured one from the Crystallography Open Database"}, "values": {"mean_U_by_linear_response_in_r²SCAN_in_eV": 4.24, "mean_V_to_the_ligands_by_linear_response_in_r²SCAN_in_eV": 1.17, "band_gap_by_r²SCAN+U+V_in_eV": 2.92, "band_gap_by_r²SCAN+U_with_its_own_U_and_no_V_in_eV": 2.59, "largest_moment_of_an_atom_by_r²SCAN+U+V_in_μB": 0}, "notes_on_the_results": {"notes": ["U: Nb 4.24 eV. V: Nb–O 1.25 eV at 1.87 Å and 1.04 eV at 2.18 Å, with 1.06 to 1.21 eV at lengths between.", "The d shell is full on Ag1 and Ag2, which get no U, since a full shell barely responds.", "Raising the d levels of one Nb atom drives electrons out of its shell at 0.363 per eV with the potential held, and at 0.158 once the other electrons have responded. U is roughly the difference of those two rates' reciprocals.", "Occupations of the natural d orbitals, out of 1: Nb, 2.68 electrons, 0.32 × 2, 0.23 × 3 of each spin.", "Band gap: U and V give 2.92 eV, the same U alone gives 2.59 eV, and plain r²SCAN gives 2.08 eV.", "Within 0.3 eV of the k-mesh's band edges, the valence band is 57% Ag d and 41% O p, and the conduction band 73% Nb d, 5% O p and 20% other orbitals. Here d is counted on the 2+ ions' orbitals, and the other orbitals are all the rest, such as s bands and the other cations' empty shells."]}, "run_times": {"this_calculation": ["r²SCAN+U+V self-consistent Hubbard parameters by DFPT with ground states and bands (40 atoms, 4 k-points, 4-point q-mesh): 14 min on 60 vCPUs (AMD EPYC)."]}}